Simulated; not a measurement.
{"formula": "Cs2SrYbAs2", "space_group": "P-4m2", "property": "electric field gradients and quadrupole couplings", "method": {"name": "r²SCAN+rVV10", "program": "dft", "known_error": "In our tests on 74 crystals, 83 quadrupole couplings of various elements lay typically 10% from the measured ones, and within 25% four times in five, though small ones can be far off."}, "notes": ["The gradients are for atoms at rest. Vzz is the tensor's principal value of largest size. A coupling is the size of eQVzz/h, for the isotope's tabulated quadrupole moment Q (Stone, IAEA, INDC(NDS)-0833, 2021).", "Spin–orbit coupling is left out, which can move the gradients at and beside Yb. In our tests it moved some heavy elements' by next to nothing, and Bi's in Bi₂Se₃ by over half.", "The remaining notes are on the crystal's structure and ground state.", "r²SCAN binds trivalent Yb too weakly, by about 0.6 eV for each Yb atom beyond its usual error, and divalent YbCl₂ by 0.4, in our tests against measurement.", "r²SCAN puts ytterbium's filled 4f states too high, so the real gap may be much wider than r²SCAN's."], "values": {"sites": {"Cs": {"Vzz_1e21_V_per_m2": -2.82, "asymmetry": 0.03, "isotope": "133Cs", "quadrupole_coupling_size_MHz": 0.234, "highest_NQR_line_MHz": 0.05}, "Sr": {"Vzz_1e21_V_per_m2": 4.67, "asymmetry": 0.0, "isotope": "87Sr", "quadrupole_coupling_size_MHz": 34.5, "highest_NQR_line_MHz": 5.74}, "Yb": {"Vzz_1e21_V_per_m2": null}, "As": {"Vzz_1e21_V_per_m2": -4.83, "asymmetry": 0.12, "Vzz_axis": "at right angles to c", "isotope": "75As", "quadrupole_coupling_size_MHz": 36.3, "highest_NQR_line_MHz": 18.2}}}, "structure": {"cell": {"a": 5.261, "c": 8.246}, "sites": [["Cs", "2g", 0, 0.5, 0.3763], ["Sr", "1a", 0, 0, 0], ["Yb", "1b", 0.5, 0.5, 0], ["As", "2g", 0, 0.5, 0.8178]], "relaxed_in": "r²SCAN+rVV10", "starting_structure": "a calculated one from the Open Quantum Materials Database"}, "ground_state": {"method": "r²SCAN+rVV10", "program": "dft", "energy_above_hull_meV_per_atom": 30, "magnetic_order": "none"}, "notes_on_the_results": {"notes": ["In 10²¹ V/m², Vzz comes out as +11.5 (asymmetry 0.00) at Yb. That isn't given as a value, since the f shell may be partly filled, and this calculation can't be relied on for which of its orbitals are filled.", "Among the atoms of As, Vzz lies along 2 different directions.", "By Löwdin's projections, As's p orbital along the axis of Vzz holds 1.37 electrons, and the two across it 1.33 each on average. These counts move charge from anions to cations, so they compare only between sites with like neighbours, and to about 0.03 electron. In our tests an imbalance of under 0.2 electron followed the gradient poorly.", "The remaining notes are on the crystal's structure and ground state.", "Spin–orbit coupling takes the ground state's density of states at the Fermi level from 0.00 to 6.77 per eV per atom."]}, "run_times": {"this_property": ["r²SCAN+rVV10 single point with electric field gradients (6 atoms, 1,694 k-points): 24 s on 16 vCPUs (Intel Xeon).", "r²SCAN+rVV10 single point with electric field gradients (6 atoms, 810 k-points): 44 s on 4 vCPUs (Intel Xeon).", "r²SCAN+rVV10 single point (6 atoms, 384 k-points): 36 s on 4 vCPUs (Intel Xeon).", "Together these used 12 vCPU-minutes."]}}